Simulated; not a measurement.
{"formula": "Ba2HfMoO6", "space_group": "I4/mmm", "property": "effective masses", "method": {"name": "r²SCAN+U without spin–orbit coupling or phonons, as the bare bands' conductivity masses, averaged over each edge's carriers at 300 K", "program": "The DFT code and BoltzTraP2 26.3.1"}, "notes": ["A carrier's mass is the harmonic mean over directions.", "The distance to the next band is the least at one k-point, among the states within 0.1 eV of the edge.", "The moments are held in their order, which a real crystal may have lost at 300 K. Another order, even of nearly the same energy, can halve or double a heavy mass.", "Values are capped at 50 mₑ. A heavier mass is only rough, and the interpolation's noise can make it far too light.", "These masses can depend strongly on the U, and with the same U two codes differed by a quarter in one of our tests. Real carriers in such a crystal may hop as small polarons, which are left out.", "The remaining notes are on the crystal's structure and ground state.", "The gap in r²SCAN+U may be too narrow, but a U on Mo or W can also open a gap in a crystal that is really a metal.", "r²SCAN+U can choose the wrong magnetic order, or give one to a crystal that really has none."], "caution": "Some of these results are doubtful; see the notes after them.", "structure": {"cell": {"a": 5.805, "c": 8.376}, "sites": [["Ba", "4d", 0, 0.5, 0.25], ["Hf", "2a", 0, 0, 0], ["Mo", "2b", 0, 0, 0.5], ["O", "4e", 0, 0, 0.2477], ["O", "8h", 0.2542, 0.2542, 0]], "relaxed_in": "r²SCAN+U (U = 2.7 eV on Mo)", "starting_structure": "a calculated one from the Alexandria database"}, "values": {"electron_mass_mₑ": 0.67, "electron_masses_by_direction_mₑ": {"in the ab plane": 0.44, "along c": "over 50"}, "electron_density_of_states_mass_mₑ": 1.7, "effective_density_of_conduction_states_at_300_K_per_cm3": 5.4e+19, "distance_to_the_next_conduction_band_of_its_spin_eV": 0.88, "hole_mass_mₑ": 4.7, "hole_masses_by_direction_mₑ": {"in the ab plane": 4.9, "along c": 4.4}, "hole_density_of_states_mass_mₑ": 10, "effective_density_of_valence_states_at_300_K_per_cm3": 8.3e+20, "distance_to_the_next_valence_band_of_its_spin_eV": 0.0}, "ground_state": {"method": "r²SCAN+U", "program": "dft", "energy_above_hull_meV_per_atom": 7, "magnetic_order": "antiferromagnetic"}, "notes_on_the_results": {"notes": ["Electrons: 0.44 mₑ in the ab plane and 4700 along c, with a harmonic mean of 0.67. Their density-of-states mass, with all bands and valleys, is 1.66 mₑ. At the edge's own wavevector, the next band of its spin lies 0.88 eV higher. Among the states within 0.1 eV of the edge, that vertical distance is no smaller.", "The magnetic cell is twice as large as the crystal's primitive cell. That folds the bands, so the next band can be the same one, brought from another wavevector."], "on_the_method": {"known_error": "We have no test on magnets or on bands as narrow as its holes', whose masses depend strongly on the functional and the U, and whose real carriers often hop as small polarons."}}, "run_times": {"this_property": ["r²SCAN+U single point with band energies, 6 runs (20 atoms, 150 k-points, spin-polarised): from 12 s (bands at 1 k-point) to 61 s (bands at 320 k-points) on 16 vCPUs (AMD EPYC), summing to 3.7 min.", "BoltzTraP2, band interpolation and Boltzmann transport (20 atoms, 6 bands, 410 irreducible k-points): 4 s on 4 vCPUs (Intel Xeon).", "Together these used 59 vCPU-minutes."]}}